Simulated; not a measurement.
{"subject": "Segregation of Ge in place of Rh to the Σ3 (112)[1-10] symmetric tilt boundary of RhAl (CsCl type)", "series": ["Guests in place of Rh at the Σ3 (112)[1-10] symmetric tilt boundary of RhAl (CsCl type), in which the guest changes", "Ge in place of Rh at the grain boundaries of RhAl (CsCl type), in which the boundary changes"], "method": "Plane-wave PAW r²SCAN, at a cutoff of 450 eV, with no spin–orbit coupling, zero-point energy or entropy. The periodic cell has 192 sites and one guest for every 0.87 nm² of the boundary, 9.9 Å from its images. Its size is fixed, and its second boundary, whose atoms are held, is 14.8 Å away. The learned potential PET-MAD proposed forms at the boundary from 30 starts. r²SCAN relaxed 3 of those forms, mostly the likeliest to be lowest. The perfect crystal, in a cell of 128 sites, was searched likewise. Throughout, the perfect crystal included, the guest replaces one Rh atom. It may prefer another sort of site, which isn't compared here. A guest beside a vacancy wasn't tried, and a large one may lie lower there. Relaxations ran to 0.015 eV/Å, looser than the program's default, on 4 k-points with a Gaussian smearing of 0.25 eV. Each energy is a single point on 22 k-points, at a smearing of 0.15 eV, with a search for lower electronic states, extrapolated to no smearing. In those the program solves a few k-points and interpolates to the rest, which isn't its default, and the search's trials take a coarser mesh. The other cells' meshes are about as dense. The other methods are such single points on r²SCAN's lowest structures, scaled to their own volume of RhAl: PBEsol (360 eV, lengths × 0.9977) and RPBE (360 eV, lengths × 1.0142). Neighbours are an element's atoms up to 1.25 times as far as its nearest. A segregation energy is a form's energy less that of the guest's lowest form in the perfect crystal, so a negative one means that the boundary binds it. Whether the guest would dissolve or precipitate isn't tested.", "known_errors": "In our tests on 6 cases in conducting compounds, twice the area moved the lowest segregation energy by 0.03 eV on average (3% of the mean size, and at most 0.05 eV), and the change in the work of separation by 0.02 eV on average (2% of the mean size, and at most 0.03 eV). Harder searches on other potentials found a form over 0.05 eV lower, in the bulk or at the boundary, in 1 of 20 random cases, and on the faces in 1 of 20. The wider cells were of NiAl, RuAl and TiN, the searches were in those, ZrN and TaN, and neither had a silicide or an antisite.", "lab_check": "Too few measurements could be compared to pass or fail our segregation energies in conducting compounds. Against the only one, a loosely measured free energy in NiAl, r²SCAN bound the guest too strongly, by 438% of the measured size.", "clean_boundary": {"method": "r²SCAN", "crystal": "CsCl type", "sigma": 3, "disorientation_deg": 60.0, "energy_J_m2": 0.646, "excess_volume_A": 0.18, "work_of_separation_J_m2": 3.93, "roomiest_hole_radius_A": 1.9, "roomiest_hole_radius_in_the_bulk_A": 1.67, "repeat_in_coincidence_cells": 1, "found_by": "A search of 1,212 trials on interatomic potentials, ranked by the learned PET-MAD, varied the grains' slide, the boundary's number of atoms and its repeat, at the crystal's composition. r²SCAN relaxed the lowest candidates, and this is the lowest of those that ended soundly, or the simplest that ties with it."}, "in_the_perfect_crystal": [{"form": "in place of Rh", "r²SCAN": {"site_without_the_guest": {"neighbours": "8 Al at a mean 2.58 Å and 6 Rh at a mean 2.98 Å", "Voronoi_volume_A3": 13.2}, "guest_to_neighbours_A": {"Al": [2.63, 2.63, 2.63, 2.63, 2.63, 2.63, 2.63, 2.63], "Rh": [2.98, 2.98, 2.99, 2.99, 2.99, 3.0]}, "guest_Voronoi_volume_A3": 13.8, "largest_move_of_the_host_A": 0.06, "guest_Bader_charge_e": -1.13}}], "at_the_boundary": [{"form": "in place of Rh, 1.4 Å from the plane", "such_places_per_nm2": 9.2, "r²SCAN": {"site_without_the_guest": {"neighbours": "7 Al at a mean 2.58 Å and 6 Rh at a mean 2.95 Å", "Voronoi_volume_A3": 13.7}, "guest_to_neighbours_A": {"Rh": [2.48, 2.93, 2.93, 3.05, 3.05, 3.09], "Al": [2.67, 2.68, 2.68, 2.69, 2.7, 2.71, 2.71]}, "guest_Voronoi_volume_A3": 14.5, "largest_move_of_the_host_A": 0.16, "guest_Bader_charge_e": -0.85, "segregation_energy_eV": -1.3}}, {"form": "in place of Rh, on the plane (the roomiest site)", "such_places_per_nm2": 4.6, "r²SCAN": {"site_without_the_guest": {"neighbours": "8 Al at a mean 2.62 Å and 6 Rh at a mean 3.04 Å", "Voronoi_volume_A3": 14.0}, "guest_to_neighbours_A": {"Al": [2.54, 2.71, 2.71, 2.79, 2.83, 2.83, 2.83, 2.83], "Rh": [2.83, 2.84, 2.84, 2.84, 3.21, 3.21]}, "guest_Voronoi_volume_A3": 15.0, "largest_move_of_the_host_A": 0.2, "guest_Bader_charge_e": -0.86, "segregation_energy_eV": -0.63}}, {"form": "in place of Rh, 2.5 Å from the plane (the tightest site)", "such_places_per_nm2": 9.2, "r²SCAN": {"site_without_the_guest": {"neighbours": "8 Al at a mean 2.58 Å and 6 Rh at a mean 2.98 Å", "Voronoi_volume_A3": 13.3}, "guest_to_neighbours_A": {"Al": [2.6, 2.61, 2.61, 2.61, 2.68, 2.68, 2.69, 2.78], "Rh": [2.76, 2.76, 3.0, 3.14, 3.18, 3.18]}, "guest_Voronoi_volume_A3": 14.0, "largest_move_of_the_host_A": 0.19, "guest_Bader_charge_e": -1.04, "segregation_energy_eV": -0.26}}], "lowest_form": {"segregation_energy_eV": {"r²SCAN": -1.3, "PBEsol": -1.21, "RPBE": -1.14}, "agreement": "The methods agree on the sign. In r²SCAN, PBEsol and RPBE the boundary binds the guest. They span 0.16 eV, or 12% of the largest."}, "cohesion": {"method": "The cell is parted at the weakest cut that was found for the clean boundary (others may be as weak) by 13 Å of vacuum, with a dipole correction, and relaxed. The change in the work of separation is the guest's energy on the faces less that in its lowest form at the boundary (Rice and Wang's measure), so a positive one strengthens it and a negative one embrittles it. This is ideal brittle parting, with no plasticity, and it matters only as far as the guest gathers there. r²SCAN relaxed 3 of the potential's forms on the faces.", "lab_check": "Too few measurements could be compared to pass or fail our changes to cohesion in conducting compounds. r²SCAN had the right sign for 0 of 2 guests that mechanical tests find to strengthen NiAl's boundaries, or for 2 of 2 with the guest left where the cut finds it. No other compound was checked.", "with_the_guest_in_its_lowest_form_on_or_just_under_either_face": {"form": "1.2 Å beyond the outermost plane of a face that ends in Al and Rh, with one Rh site left empty on the other face", "r²SCAN": {"site_without_the_guest": {"neighbours": "5 Al at a mean 2.50 Å and 3 Rh at a mean 2.93 Å"}, "guest_to_neighbours_A": {"Rh": [2.41, 2.41, 2.8], "Al": [2.63]}, "largest_move_of_the_host_A": 0.22, "guest_Bader_charge_e": 0.16, "change_in_work_function_eV": 0.16, "segregation_energy_eV": -4.01}, "change_in_work_of_separation_eV_per_guest": {"r²SCAN": -2.7, "PBEsol": -2.61, "RPBE": -2.28}, "at_this_coverage": {"r²SCAN": {"J_m2": -0.5, "percent_of_the_clean_work": -12.7}}, "agreement": "The methods agree on the sign. In r²SCAN, PBEsol and RPBE it lowers the work of separation of the boundary. They span 0.42 eV, or 16% of the largest."}, "with_the_guest_left_where_that_cut_finds_it": "the same form"}, "structure": {"about": "The lowest form at the boundary, relaxed in r²SCAN, in Å, from the guest outwards. The boundary is normal to z.", "cell": [[8.425, 5.159, 0.0], [-8.425, 5.159, 0.0], [0.0, 0.0, 29.547]], "atoms": "Ge 0.00 0.00 0.00; Rh 0.00 0.09 2.48; Al 0.00 2.67 -0.13; Al -2.15 0.95 -1.29; Al 2.15 0.95 -1.29; Al 0.00 -2.68 -0.15; Al 0.00 -0.81 -2.57; Al 2.25 -0.83 1.26; Al -2.25 -0.83 1.26; Rh -2.06 -1.65 -1.27; Rh 2.06 -1.65 -1.27; Rh -2.14 1.80 1.22; Rh 2.15 1.80 1.22; Rh 0.00 1.77 -2.53; Al 0.00 -2.51 2.54; Al 0.00 2.66 2.54; Rh -2.10 -3.39 1.21; Rh 2.10 -3.39 1.21; Rh -4.21 0.06 -0.18; Rh 4.21 0.06 -0.18; Rh 0.00 -3.37 -2.58; Rh 2.11 3.48 -1.30; Rh -2.11 3.48 -1.30; Rh 2.10 0.07 -3.74; Rh -2.10 0.06 -3.74; Al 2.11 0.95 3.68; Al -2.11 0.95 3.68; Rh 2.10 -1.63 3.72; Rh -2.10 -1.63 3.72; Al 4.20 -2.54 -0.14; Al -4.20 -2.54 -0.14; Al 4.20 -0.80 -2.52; Al 2.10 -2.50 -3.74; Al -2.11 -2.50 -3.74; Al -4.20 -0.80 -2.52; Rh -4.24 0.09 2.60; Rh 4.24 0.09 2.60; Al 0.00 -0.76 4.92; Al 0.00 4.36 -2.53; Al 2.10 2.65 -3.74; Al -2.10 2.65 -3.74; Al 0.00 0.94 -4.96; Rh 0.00 -5.14 -0.17; Rh 0.00 -1.65 -4.99; Rh 4.22 1.80 -2.58; Rh -4.22 1.79 -2.58; Rh 0.00 1.80 4.96; Al -4.22 -2.52 2.56; Al 4.22 -2.52 2.56; Rh 2.10 3.52 3.73; Rh -2.10 3.52 3.73; Rh 0.00 -5.08 2.59; Rh 0.00 -3.33 4.98; Rh 0.00 3.52 -4.98; Al -6.31 -0.80 1.21; Al 6.31 -0.80 1.21; Rh 2.10 0.10 6.16; Rh -2.11 0.10 6.16; Al 6.32 0.92 -1.28; Al -6.32 0.92 -1.28; Al 0.00 -4.23 -4.98; Al 4.21 -0.77 4.94; Al -4.22 -0.77 4.94; Al 2.10 -0.78 -6.18; Al -2.11 -0.78 -6.18; Al 4.21 0.93 -4.97; Al -4.21 0.93 -4.97; Al 0.00 4.39 4.94; Rh 4.21 -1.64 -4.97; Rh -4.21 -1.64 -4.97; Rh 2.10 1.80 -6.18; Rh -2.11 1.80 -6.18; Rh 4.22 1.82 4.99; Rh -4.22 1.82 4.99; Al 2.10 -2.48 6.16; Al -2.11 -2.48 6.16; Al 2.10 2.68 6.15; Al -2.11 2.68 6.15; Rh 2.10 -3.36 -6.18; Rh -2.11 -3.36 -6.18; Rh 6.32 0.07 -3.75; Rh -6.32 0.07 -3.75; Rh 0.00 0.08 -7.39; Al 6.33 0.95 3.70; Al -6.33 0.95 3.70; Al 0.00 0.96 7.38; Rh 0.00 -1.61 7.38; Al 0.00 -2.49 -7.40; Al 0.00 2.67 -7.40; Rh 0.00 3.54 7.38; Al 0.00 -4.20 7.38; Rh 4.21 0.08 -7.39; Rh -4.22 0.08 -7.39; Al 4.21 0.96 7.38; Al -4.21 0.96 7.38; Rh 4.21 -1.62 7.38; Rh -4.22 -1.62 7.38; Rh 6.32 0.10 6.17; Rh -6.32 0.10 6.17; Al 4.21 -2.49 -7.39; Al -4.22 -2.49 -7.39; Al 6.31 -0.78 -6.18; Al -6.32 -0.78 -6.18; Al 2.10 -0.76 8.59; Al -2.11 -0.76 8.59; Al 2.10 0.95 -8.62; Al -2.11 0.95 -8.62; Rh 0.00 -5.07 -7.40; Rh 2.10 -1.62 -8.61; Rh -2.11 -1.62 -8.61; Rh 2.10 1.82 8.59; Rh -2.11 1.82 8.59; Rh 2.10 -3.34 8.60; Rh -2.11 -3.34 8.60; Rh 2.10 3.53 -8.61; Rh -2.11 3.53 -8.61; Rh -0.01 0.10 9.80; Al -0.01 -0.76 -9.84; Rh -0.01 1.82 -9.79; Al -0.01 -2.47 9.81; Al -0.01 2.68 9.80; Rh -0.01 -3.34 -9.80; Rh 4.21 0.10 9.80; Rh -4.22 0.10 9.80; Al 6.32 -0.76 8.59; Al -6.32 -0.76 8.59; Al 4.21 -0.76 -9.84; Al 6.31 0.95 -8.63; Al -4.22 -0.76 -9.84; Al -6.32 0.95 -8.63; Al -0.01 4.40 -9.84; Rh 4.21 1.82 -9.79; Rh -4.22 1.82 -9.79; Al 4.21 -2.47 9.81; Al -4.22 -2.47 9.81; Rh 0.00 -5.06 9.80; Rh 2.10 0.12 -11.06; Rh -2.11 0.12 -11.06; Al 2.10 0.96 11.03; Al -2.11 0.96 11.03; Rh 2.10 -1.61 11.02; Rh -2.11 -1.61 11.02; Al 2.10 -2.47 -11.09; Al -2.11 -2.47 -11.09; Al 2.10 2.69 -11.09; Al -2.11 2.69 -11.09; Rh 2.10 3.55 11.02; Rh -2.11 3.55 11.02; Al -0.01 1.00 -12.23; Al -0.01 -0.75 12.25; Rh -0.01 -1.60 -12.19; Rh -0.01 1.82 12.20; Rh -0.01 -3.33 12.20; Rh -0.01 3.56 -12.19; Rh 6.31 0.12 -11.06; Rh -6.33 0.12 -11.06; Al 6.31 0.96 11.04; Al -6.32 0.96 11.04; Al -0.01 -4.16 -12.23; Al 4.20 1.00 -12.23; Al 4.21 -0.75 12.25; Al -4.22 1.00 -12.23; Al -4.22 -0.75 12.25; Rh 4.20 -1.60 -12.19; Rh -4.22 -1.60 -12.19; Al -0.01 4.41 12.25; Rh 4.21 1.82 12.20; Rh -4.22 1.82 12.20; Rh 2.10 0.13 13.47; Rh -2.11 0.13 13.47; Al 2.10 -0.73 -13.57; Al -2.11 -0.73 -13.57; Rh 2.10 1.86 -13.57; Rh -2.11 1.86 -13.57; Al 2.10 -2.47 13.50; Al -2.11 -2.47 13.50; Al 2.10 2.69 13.50; Al -2.11 2.69 13.50; Rh 2.10 -3.30 -13.57; Rh -2.11 -3.30 -13.57; Al -0.01 1.00 14.64; Rh -0.01 -1.60 14.60; Rh 6.31 0.13 13.47; Rh -6.33 0.13 13.47; Al 6.31 -0.73 -13.57; Al -6.33 -0.73 -13.57; Rh -0.01 3.56 14.60; Al -0.01 -4.16 14.64; Al 4.20 1.00 14.64; Al -4.22 1.00 14.64; Rh 4.20 -1.60 14.60; Rh -4.22 -1.60 14.60"}, "run_times": ["relaxations with the learned potential PET-MAD, which propose the guest's sites, 3 runs (128 to 192 atoms): 44 to 153 s each on 16 vCPUs (Intel Xeon).", "r²SCAN relaxation, 7 runs (128 to 192 atoms): 104 to 570 s each on 8 vCPUs (AMD EPYC, AMD EPYC 9755, Intel Xeon).", "r²SCAN single point, with a search for lower electronic states, in the DFT code (128 atoms): 32 s on one H100.", "r²SCAN single point, with a search for lower electronic states, in the DFT code, 5 runs (128 to 192 atoms): 446 to 1,345 s each on 16 vCPUs (AMD EPYC, AMD EPYC 9755, Intel Xeon).", "PBEsol stresses of the perfect crystal, for its lattice, in the DFT code (2 atoms): 10 s on 16 vCPUs (AMD EPYC).", "PBEsol single point, with a search for lower electronic states, in the DFT code, 3 runs (128 to 192 atoms): 80 to 704 s each on 16 vCPUs (AMD EPYC, Intel Xeon 6975P-C).", "PBEsol single point, with a search for lower electronic states, in the DFT code, 3 runs (128 to 192 atoms): 21 to 28 s each on one H100.", "RPBE stresses of the perfect crystal, for its lattice, in the DFT code (2 atoms): 8 s on 16 vCPUs (AMD EPYC).", "RPBE single point, with a search for lower electronic states, in the DFT code, 3 runs (128 to 192 atoms): 102 to 745 s each on 16 vCPUs (AMD EPYC, AMD EPYC 9755).", "RPBE single point, with a search for lower electronic states, in the DFT code, 2 runs (128 to 192 atoms): 17 to 28 s each on one H200.", "r²SCAN single point, with a search for lower electronic states, in the DFT code, 2 runs (192 atoms): 46 to 66 s each on one H200.", "r²SCAN relaxation (192 atoms): 16 s on one H100.", "r²SCAN relaxation, 4 runs (192 atoms): 474 to 1,360 s each on 16 vCPUs (AMD EPYC, Intel Xeon).", "RPBE single point, with a search for lower electronic states, in the DFT code (192 atoms): 38 s on one H100."]}